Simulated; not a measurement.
{"formula": "VSe5", "space_group": "Cmcm", "property": "vacancy", "of": {"defect": "V vacancy", "charge": 0}, "method": {"name": "r²SCAN+rVV10 supercell, relaxed in a fixed cell", "program": "dft", "known_error": "In 25 pure metals the vacancy's energy was 0.3 eV from the measured one on average and up to 1.1 eV off; no alloy or metallic compound was checked, and of magnetic compounds only two oxides, whose O vacancies were 0.3 and 0.9 eV too high."}, "notes": ["The remaining notes are on the crystal's structure and ground state.", "r²SCAN+rVV10 can give a metal moments that are too large, or that the real one lacks, and can choose the wrong order."], "caution": "The crystal's structure or ground state is in some doubt; see the notes after the results.", "values": {"formation_energy_with_its_atom_put_in_its_element_eV": null, "element_as": null, "change_of_net_moment_muB": null}, "structure": {"cell": {"a": 3.553, "b": 13.451, "c": 11.98}, "sites": [["V", "4c", 0, 0.1847, 0.25], ["Se", "4c", 0, 0.8238, 0.25], ["Se", "8f", 0, 0.2842, 0.0661], ["Se", "8f", 0, 0.4289, 0.6546]], "relaxed_in": "r²SCAN+rVV10", "starting_structure": "a calculated one from the Alexandria database"}, "ground_state": {"method": "r²SCAN+rVV10", "program": "dft", "energy_above_hull_meV_per_atom": 15, "magnetic_order": "antiferromagnetic"}, "notes_on_the_results": {"notes": ["Its energy isn't settled. It seems to shift the Fermi level of so small a supercell, which can make its energy far too high. In a supercell of 96 atoms that repeats every 13.9 Å, the calculation gave 4.05 eV for the vacancy on V, against bcc V (space group Im-3m). Relaxed again without the vacancy, the supercell stays 0.09 eV above the undistorted crystal, so the vacancy is set against the undistorted one, with only 0.05 eV taken off for that. The cell's net moment changed by 2.79 μB. A lone vacancy's energy in this crystal may be very different, so nothing here counts as a value. A learned potential (PET-OMat) gave DFT its first guess.", "The remaining notes are on the crystal's structure and ground state.", "In its magnetic order, a distortion shifts atoms by up to 0.02 Å, which is averaged out in the structure that is given.", "The ground state's bands, in r²SCAN+rVV10, touch or overlap only slightly, and that functional can close a real gap."]}, "run_times": {"this_property": ["The learned potential PET-OMat, relaxations of a supercell with a vacancy (95 atoms, 2 defect positions): 64 s on 16 vCPUs (Intel Xeon).", "r²SCAN+rVV10 relaxation in a fixed cell, 6 runs (8 k-points, spin-polarised): from 6.3 min to 15 min (both of those: 95 atoms, 13 steps) on 16 vCPUs, summing to 75 min.", "r²SCAN+rVV10 single point, 6 runs (spin-polarised): from 4.6 min (48 atoms, 160 k-points) to 33 min (95 atoms, 80 k-points) on 32 vCPUs, summing to 1.7 h.", "r²SCAN+rVV10 single point, 3 runs (spin-polarised): from 25 s (48 atoms, 16 k-points) to 9.2 min (95 atoms, 8 k-points) on 16 vCPUs, summing to 12 min.", "Together these used 78 vCPU-hours.", "Its runs, timed or not, include those on the perfect crystal, but not any shared ones behind its element's energy."]}}